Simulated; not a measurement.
{"formula": "Hg4CdTe5", "space_group": "P3m1", "property": "relaxed structure and formation energy", "method": {"name": "r²SCAN+rVV10", "program": "our DFT code", "known_error": "On compounds with a large volume per atom in our tests, it missed measured formation enthalpies by 0.06 eV per atom and volumes by 1.7% on average. Its competing phases and elements may have used one too. Put on one zero, their energies agreed within 0.13 meV per atom in nine of ten, but about one magnetic run in fifty ended in another state."}, "notes": ["A learned potential took the relaxation's first steps, and DFT finished it. No distortion of lower symmetry was looked for, except any that an order of spins or orbitals brings, so the crystal may be unstable against one.", "The values with spin–orbit coupling rest on a further run, with no atom moved. All the others leave it out. In our tests on six compounds, our DFT code and VASP differed by 0.01 eV per atom on average in the coupling's effect on the formation energy.", "The hull is built from a list of measured and predicted phases of these elements, in the same method. Most of those were relaxed by a learned potential and then loosely by DFT, which in a few left the potential's cell as it was.", "A label such as Hg1 counts that element's sites, in the structure's order.", "The formation energy is relative to solid Hg, hcp Cd and trigonal Te."], "caution": "Some of these results are doubtful; see the notes after them.", "values": {"formation_energy_eV_per_atom": -0.224, "energy_above_hull_meV_per_atom": 8, "cohesive_energy_eV_per_atom": 1.91, "band_gap_eV": 0.0, "states_at_fermi_level_per_eV_per_atom": 0.004, "unenhanced_sommerfeld_coefficient_mJ_per_K2_per_mol_of_atoms": 0.009, "density_g_per_cm3": 7.42, "volume_Å3_per_atom": 34.76, "magnetic_order": "none", "formation_energy_with_spin_orbit_eV_per_atom": -0.236, "band_gap_with_spin_orbit_eV": 0.0, "states_at_fermi_level_with_spin_orbit_per_eV_per_atom": 0.0, "dimensions_of_bonding": 3, "is_polar": true, "nearest_neighbours_Å": {"Cd–Te": 2.82, "Hg–Te": 2.82}, "neighbours": {"Hg1, Hg2, Hg3, Hg4, Hg5, Hg6, Hg7 and Hg8": "4 Te at 2.82 to 2.83 Å [HgTe₄ tetrahedron]", "Cd1 and Cd2": "4 Te at 2.82 to 2.83 Å [CdTe₄ tetrahedron]", "Te1 and Te2": "3 Cd at 2.82 Å and 1 Hg at 2.83 Å", "Te3, Te4, Te5, Te8, Te9 and Te10": "4 Hg at 2.82 to 2.83 Å", "Te6 and Te7": "3 Hg at 2.83 Å and 1 Cd at 2.83 Å"}, "lowest_mixture_of_other_formulas": [{"formula": "HgTe", "space_group": "F-43m", "share_of_atoms": 0.8, "formation_energy_eV_per_atom": -0.161, "structure_is_from": "the Materials Project"}, {"formula": "CdTe", "space_group": "F-43m", "share_of_atoms": 0.2, "formation_energy_eV_per_atom": -0.517, "structure_is_from": "the Materials Project"}], "energy_above_that_mixture_meV_per_atom": 8}, "measured": ["Measured on CdHg4Te5 (alloy, F-43m): band gap 0.15 eV (295 K, standard empirical value).", "Measured on Hg0.8Cd0.2Te (alloy, F-43m): band gap 0.16 eV (298 K, optical absorption)."], "structure": {"cell": {"a": 4.606, "c": 37.833}, "sites": [["Hg", "1a", 0, 0, 0], ["Hg", "1a", 0, 0, 0.1999], ["Hg", "1a", 0, 0, 0.3996], ["Hg", "1a", 0, 0, 0.5996], ["Hg", "1a", 0, 0, 0.7998], ["Hg", "1b", "1/3", "2/3", 0.4995], ["Hg", "1b", "1/3", "2/3", 0.6997], ["Hg", "1b", "1/3", "2/3", 0.8999], ["Cd", "1b", "1/3", "2/3", 0.0997], ["Cd", "1b", "1/3", "2/3", 0.2994], ["Te", "1a", 0, 0, 0.0749], ["Te", "1a", 0, 0, 0.2747], ["Te", "1a", 0, 0, 0.4744], ["Te", "1a", 0, 0, 0.6745], ["Te", "1a", 0, 0, 0.8746], ["Te", "1b", "1/3", "2/3", 0.1745], ["Te", "1b", "1/3", "2/3", 0.3743], ["Te", "1b", "1/3", "2/3", 0.5744], ["Te", "1b", "1/3", "2/3", 0.7745], ["Te", "1b", "1/3", "2/3", 0.9747]], "relaxed_in": "r²SCAN+rVV10", "before_relaxation": {"source": "a calculated one from the Alexandria database", "space_group": "P3m1", "cell": {"a": 4.689, "c": 38.474}, "sites": [["Hg", "1a", 0, 0, 0], ["Hg", "1a", 0, 0, 0.1995], ["Hg", "1a", 0, 0, 0.3988], ["Hg", "1a", 0, 0, 0.5992], ["Hg", "1a", 0, 0, 0.7996], ["Hg", "1b", "1/3", "2/3", 0.4989], ["Hg", "1b", "1/3", "2/3", 0.6993], ["Hg", "1b", "1/3", "2/3", 0.8998], ["Cd", "1b", "1/3", "2/3", 0.0996], ["Cd", "1b", "1/3", "2/3", 0.2989], ["Te", "1a", 0, 0, 0.075], ["Te", "1a", 0, 0, 0.2744], ["Te", "1a", 0, 0, 0.4738], ["Te", "1a", 0, 0, 0.6741], ["Te", "1a", 0, 0, 0.8745], ["Te", "1b", "1/3", "2/3", 0.1743], ["Te", "1b", "1/3", "2/3", 0.3737], ["Te", "1b", "1/3", "2/3", 0.574], ["Te", "1b", "1/3", "2/3", 0.7743], ["Te", "1b", "1/3", "2/3", 0.9747]]}}, "notes_on_the_results": {"notes": ["The states at the Fermi level are averaged over about 0.1 eV. The mesh of k-points doesn't resolve so few, so they and the Sommerfeld coefficient are only rough.", "Through its 4 Te, each Hg shares corners with 6 to 12 Hg (Hg–Te–Hg 109 to 110°) and 0 to 6 Cd. Through its 4 Te, each Cd shares corners with 6 Hg and 6 Cd (Cd–Te–Cd 109 to 110°).", "Learned potentials relaxed some other structures of this formula and put them higher, and DFT didn't calculate them. The nearest is in space group Immm, and is estimated to lie about 105 meV per atom higher.", "The relaxed crystal is itself among the listed phases, one from Alexandria.", "No lower state came from starting with parallel spins.", "Any gap is under 0.05 eV, as the valence and conduction bands touch or nearly do. They are at most 0.01 eV apart.", "With spin–orbit coupling it has no gap, as the valence and conduction bands touch. Without it there is none, as they touch.", "Its bands, in r²SCAN+rVV10, touch or overlap only slightly, and that functional can close a real gap."]}, "run_times": {"relaxation_and_ground_state": ["The learned potential PET-MAD, first guess at the structure, which DFT may not use (20 atoms): 8 s on 4 vCPUs (AMD EPYC).", "Our DFT code, r²SCAN+rVV10 single point, 5 runs (20 atoms): from 13 s (64 k-points, light settings) to 24 s (144 k-points) on 16 vCPUs (AMD EPYC), summing to 98 s.", "Our DFT code, r²SCAN+rVV10 relaxation (20 atoms, 64 k-points, 6 steps): 36 s on 16 vCPUs (AMD EPYC).", "Our DFT code, r²SCAN+rVV10 single point with band energies, 2 runs (20 atoms, 144 k-points): 26 s (bands at 4 k-points) and 58 s (bands at 52 k-points) on 16 vCPUs (AMD EPYC).", "Our DFT code, r²SCAN+rVV10 single point with density of states (20 atoms, 49 k-points, 392-point k-mesh for the density of states): 60 s on 16 vCPUs (AMD EPYC).", "Our DFT code, r²SCAN+rVV10+SOC single point with density of states (20 atoms, 49 k-points, 392-point k-mesh for the density of states): 13 min on 16 vCPUs (AMD EPYC).", "Our DFT code, r²SCAN+rVV10+SOC single point with band energies (20 atoms, 49 k-points, bands at 7 k-points): 52 s on 16 vCPUs (AMD EPYC).", "Together these used 4.9 vCPU-hours."]}}